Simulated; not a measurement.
{"material": "amorphous SiO₂/largely crystalline HfO₂ with an oxide layer of 50% Na and 50% Tc, at 10.9×10¹⁴ cations/cm²", "family": "thinner and thicker dipole layers between amorphous silica and largely crystalline hafnia", "design": {"dopant": "Na", "codopant": "Tc", "share": 50, "cations": 12}, "added_cations_1e14_per_cm2": {"Na": 5.44, "Tc": 5.44}, "method": "Learned potentials made this structure. NEP89 quenched the two films, and PET-MAD relaxed them, and then, with every mass set to 25 u, melted the middle of the stack at 5000 K, held it at 3200 K for 4.5 ps, cooled it to 1400 K in 9 ps and then to 100 K, and relaxed it. r²SCAN at 500 eV (PAW, Γ point, dipole correction) then relaxed it for up to 12 steps, towards 0.12 eV/Å. Atoms tagged 0 stayed where the potentials put them, and those tagged 2 moved as one body. The undoped stacks' and crystalline oxides' values were calculated beforehand in the DFT code, with the same PAW files. A threshold shift is the vacuum step of a blank, which is the same stack with a layer of HfO₂, less this stack's. In trials with Tc alone, at eight cations a cell, no chain of bonds joined the silica to the hafnia in 8 of 11 cells. The shift of such a cell is that of two separate faces with the oxide between them, and not of a bonded gate stack. The blank's layer has as many cations as this one. What HSE06 adds to the blank is taken from a blank with eight. No cell was tested for whether bonds still join the silica to the hafnia.", "check_against_measurements": "At this dose the method failed its check. With La, Al and Y, mean shifts from the blank were 0.37 V off, where predicting no shift gives 0.29, though the three came out in the measured order. From the stack with no layer, which wasn't the check's zero, they were 0.20 V off. The measured values were interpolated or scaled from other doses, and the other elements and quantities are unchecked at this one. No measured shift was compared for Na. No measured shift was compared for Tc.", "limits": "There is no silicon channel, gate metal or fixed charge, and the layer was put at the interface by hand. The potentials have no explicit long-range electrostatics. PET-MAD's energies favour large dipoles more than r²SCAN's do, so it probably exaggerates differences between layers. The slab's free faces can set its gap. The melt's height is fixed by an assumed volume for each oxide, which the added thickness mostly repeats.", "note": "This is one small glass. Its step scatters from glass to glass by 0.6 to 1.2 V, depending on the layer, so only the mean of many is a prediction. A state's shares are as the DFT code divides it among the atoms, and another division would give other shares.", "zero_of_the_shifts": "The blank only adds HfO₂ to HfO₂, which should shift nothing, yet its vacuum step lies 0.41 ± 0.05 V from that of the stack with no layer, for an unknown cause. So the zero of these shifts is unsure by about that much, and those from the blank were mostly more negative than the measured ones.", "r2SCAN": {"vacuum_step_hafnia_less_silica_eV": 1.342, "slab_gap_eV": 0.51, "highest_filled_state_shares": {"O": 0.95, "Si": 0.0, "Hf": 0.05, "Tc": 0.0, "Na": 0.0}, "lowest_empty_state_shares": {"O": 0.49, "Si": 0.01, "Hf": 0.0, "Tc": 0.5, "Na": 0.01}, "threshold_shift_V": -3.146, "largest_force_left_eV_per_angstrom": 0.591, "dopants": {"Na": {"effective_coordination_number": 4.0, "oxygen_bond_angstrom": 2.368, "share_of_its_oxygens_on_Si": 0.17, "share_of_its_oxygens_on_Hf": 0.26}, "Tc": {"effective_coordination_number": 3.93, "oxygen_bond_angstrom": 1.717, "share_of_its_oxygens_on_Si": 0.08, "share_of_its_oxygens_on_Hf": 0.21}}, "Si_O_Si_bridges": 46, "oxygens_on_one_Si": 4, "O_O_bonds": 0}, "structure_from_the_learned_potentials": {"cell_angstrom": [10.5, 10.5, 32.0], "elements": "O O Si O O O O O O Si Si O Si Si Si O O O Si O O O Si O O O Si Si O O Si O O O Si O Si O O Si O O O O O Si O Si O Si Si O O Si Si Si O O O O O Si O O O O Si Si O O O O Hf Hf O Hf O O Hf O Hf O O Hf Hf O Hf O Hf O O O O O O Hf O O O O O Hf O Hf O O Hf Hf O O Hf O O O O O O O O O Hf O O O O Hf O O Hf Hf Hf O O Hf O Hf Hf O O O O O Hf O O O Tc Na Tc Na Na O Tc Tc O O O Tc O O O O O O O O O O O Na Na O O O O O Na Tc O O", "tags": "100001000111110101000100000111101001000111011101100111001001000100101010111212121111222121222211111122111121212122212122121122121111222222221122111111111111111111111111111111111111", "positions_angstrom": [[5.396, 4.025, 10.172], [2.27, 1.735, 8.362], [4.449, 5.534, 6.165], [8.019, 7.15, 5.172], [8.524, 3.012, 6.396], [0.165, 5.252, 10.467], [5.318, 6.712, 5.424], [0.569, 9.319, 8.612], [6.514, 10.289, 7.662], [3.124, 0.856, 9.449], [2.409, 7.984, 11.702], [5.935, 8.75, 9.816], [1.434, 2.324, 11.703], [2.014, 0.0, 13.387], [6.81, 8.898, 8.48], [0.196, 7.363, 14.662], [5.598, 1.404, 5.799], [8.344, 9.042, 9.14], [6.651, 0.181, 6.064], [6.735, 7.722, 7.37], [9.37, 0.597, 7.816], [3.589, 0.237, 13.433], [8.494, 4.187, 7.509], [1.124, 5.967, 8.288], [9.398, 8.479, 6.863], [2.342, 7.92, 7.141], [1.857, 1.486, 6.774], [9.848, 3.885, 10.135], [4.836, 2.155, 12.188], [2.524, 6.559, 12.543], [8.191, 4.45, 12.514], [7.057, 4.287, 8.209], [4.401, 4.762, 12.402], [2.818, 5.676, 6.07], [5.484, 4.293, 8.554], [2.008, 3.751, 12.294], [4.62, 2.615, 6.297], [8.17, 0.663, 5.627], [8.886, 5.684, 7.093], [4.966, 9.677, 10.744], [1.638, 9.162, 12.506], [5.788, 10.164, 12.065], [1.88, 10.378, 6.542], [3.801, 8.651, 11.222], [0.135, 2.63, 10.793], [1.41, 6.042, 9.843], [4.791, 5.529, 7.76], [2.908, 5.076, 11.927], [8.305, 2.244, 16.929], [1.972, 9.331, 7.776], [1.638, 6.504, 6.821], [8.484, 4.184, 10.93], [1.162, 1.318, 12.955], [5.372, 3.618, 11.766], [9.27, 1.555, 6.492], [6.573, 7.714, 5.75], [1.516, 7.558, 10.408], [0.367, 1.914, 6.215], [4.869, 4.063, 5.565], [1.374, 10.06, 14.841], [4.868, 2.918, 7.899], [9.285, 6.987, 6.21], [3.149, 9.836, 8.768], [6.733, 3.728, 12.616], [9.59, 3.572, 8.537], [6.321, 9.27, 5.277], [5.114, 0.814, 13.116], [9.541, 9.507, 8.119], [2.417, 1.385, 10.808], [3.066, 2.214, 5.977], [2.771, 5.272, 10.305], [0.346, 6.641, 5.819], [4.874, 4.276, 22.652], [8.407, 4.24, 22.688], [10.122, 0.438, 23.129], [3.133, 0.697, 25.291], [3.139, 8.412, 22.903], [8.383, 9.788, 24.812], [4.885, 9.526, 22.669], [6.632, 7.383, 26.825], [10.126, 1.649, 21.474], [1.426, 5.567, 21.101], [4.94, 8.074, 21.168], [6.626, 1.681, 21.531], [10.132, 5.944, 25.302], [3.129, 4.57, 26.776], [8.386, 3.28, 26.398], [6.61, 5.683, 23.178], [4.884, 8.531, 26.396], [4.885, 0.395, 21.196], [1.384, 7.06, 25.01], [4.881, 1.815, 25.005], [4.883, 7.062, 25.007], [3.131, 9.821, 26.759], [8.344, 5.594, 21.216], [8.367, 9.506, 22.678], [3.14, 0.436, 23.132], [8.398, 2.818, 21.221], [5.07, 2.464, 17.186], [9.93, 6.777, 19.236], [10.131, 7.382, 26.825], [3.133, 5.944, 25.302], [7.421, 5.466, 18.552], [1.391, 4.267, 22.646], [10.113, 8.411, 22.922], [6.614, 0.427, 23.166], [6.632, 5.947, 25.299], [3.138, 1.649, 21.438], [10.137, 2.13, 26.819], [4.725, 7.397, 16.911], [8.383, 8.534, 26.397], [4.954, 5.593, 21.111], [8.388, 4.539, 24.819], [1.387, 1.814, 25.0], [1.378, 9.786, 24.812], [10.165, 5.685, 23.115], [6.635, 9.826, 26.768], [7.772, 6.104, 12.755], [4.888, 9.787, 24.813], [10.138, 4.572, 26.776], [1.378, 9.515, 22.664], [3.133, 2.127, 26.825], [6.616, 3.162, 22.955], [1.357, 2.84, 21.091], [4.878, 4.536, 24.819], [4.882, 3.28, 26.4], [8.323, 0.353, 21.215], [6.633, 4.573, 26.77], [3.137, 6.97, 21.442], [6.641, 6.933, 21.592], [10.121, 6.945, 21.468], [3.154, 5.693, 23.102], [8.381, 7.063, 25.008], [10.135, 0.695, 25.292], [6.633, 2.133, 26.821], [1.383, 8.53, 26.396], [6.633, 0.697, 25.293], [3.135, 7.38, 26.828], [10.132, 9.824, 26.767], [8.384, 1.814, 25.005], [6.629, 8.393, 23.01], [3.131, 3.14, 22.868], [1.386, 3.279, 26.398], [1.383, 4.535, 24.817], [9.277, 9.488, 13.608], [10.17, 3.137, 22.931], [3.463, 6.538, 17.68], [0.237, 4.82, 14.98], [10.35, 9.006, 14.853], [7.957, 9.17, 11.719], [7.175, 2.796, 14.939], [1.362, 8.06, 21.184], [6.787, 6.572, 14.247], [8.163, 1.273, 18.324], [1.39, 0.375, 21.196], [7.617, 10.247, 17.818], [3.658, 0.126, 16.938], [3.548, 1.748, 17.463], [2.345, 2.582, 16.585], [6.327, 5.199, 15.122], [9.667, 9.272, 16.352], [2.071, 6.505, 16.699], [6.878, 1.931, 19.301], [7.697, 7.592, 15.242], [3.134, 1.851, 19.164], [9.49, 5.616, 16.732], [3.875, 4.899, 18.009], [9.167, 3.991, 13.634], [4.907, 2.88, 21.099], [5.782, 9.82, 16.097], [1.694, 4.02, 19.24], [9.69, 1.224, 19.129], [8.337, 8.063, 21.164], [5.446, 7.464, 13.744], [4.646, 0.605, 10.001], [9.839, 4.019, 18.909], [5.649, 4.049, 19.207], [9.129, 5.482, 18.393], [3.084, 7.225, 19.224], [5.984, 0.942, 14.402]]}, "structure_after_r2SCAN": {"cell_angstrom": [10.5, 10.5, 32.0], "elements": "O O Si O O O O O O Si Si O Si Si Si O O O Si O O O Si O O O Si Si O O Si O O O Si O Si O O Si O O O O O Si O Si O Si Si O O Si Si Si O O O O O Si O O O O Si Si O O O O Hf Hf O Hf O O Hf O Hf O O Hf Hf O Hf O Hf O O O O O O Hf O O O O O Hf O Hf O O Hf Hf O O Hf O O O O O O O O O Hf O O O O Hf O O Hf Hf Hf O O Hf O Hf Hf O O O O O Hf O O O Tc Na Tc Na Na O Tc Tc O O O Tc O O O O O O O O O O O Na Na O O O O O Na Tc O O", "tags": "100001000111110101000100000111101001000111011101100111001001000100101010111212121111222121222211111122111121212122212122121122121111222222221122111111111111111111111111111111111111", "positions_angstrom": [[5.369, 4.085, 10.163], [2.27, 1.735, 8.362], [4.449, 5.534, 6.165], [8.019, 7.15, 5.172], [8.524, 3.012, 6.396], [0.124, 5.259, 10.459], [5.318, 6.712, 5.424], [0.569, 9.319, 8.612], [6.514, 10.289, 7.662], [3.093, 0.844, 9.47], [2.387, 8.0, 11.721], [5.873, 8.748, 9.765], [1.377, 2.298, 11.73], [2.023, 0.008, 13.438], [6.81, 8.898, 8.48], [0.031, 7.483, 14.624], [5.598, 1.404, 5.799], [8.336, 9.029, 9.09], [6.651, 0.181, 6.064], [6.735, 7.722, 7.37], [9.37, 0.597, 7.816], [3.588, 0.328, 13.387], [8.494, 4.187, 7.509], [1.124, 5.967, 8.288], [9.398, 8.479, 6.863], [2.342, 7.92, 7.141], [1.857, 1.486, 6.774], [9.818, 3.89, 10.138], [4.824, 2.204, 12.122], [2.473, 6.561, 12.542], [8.12, 4.584, 12.397], [7.057, 4.287, 8.209], [4.335, 4.769, 12.408], [2.818, 5.676, 6.07], [5.484, 4.293, 8.554], [1.981, 3.72, 12.267], [4.62, 2.615, 6.297], [8.17, 0.663, 5.627], [8.886, 5.684, 7.093], [4.971, 9.669, 10.744], [1.652, 9.168, 12.569], [5.769, 10.193, 12.071], [1.88, 10.378, 6.542], [3.769, 8.678, 11.214], [0.058, 2.631, 10.844], [1.375, 6.057, 9.854], [4.791, 5.529, 7.76], [2.839, 5.075, 11.94], [8.523, 2.78, 16.511], [1.972, 9.331, 7.776], [1.638, 6.504, 6.821], [8.402, 4.21, 10.834], [1.124, 1.288, 12.981], [5.331, 3.677, 11.745], [9.27, 1.555, 6.492], [6.573, 7.714, 5.75], [1.491, 7.568, 10.424], [0.367, 1.914, 6.215], [4.869, 4.063, 5.565], [1.658, 10.095, 14.977], [4.868, 2.918, 7.899], [9.285, 6.987, 6.21], [3.149, 9.836, 8.768], [6.692, 3.82, 12.595], [9.59, 3.572, 8.537], [6.321, 9.27, 5.277], [5.076, 0.875, 13.05], [9.541, 9.507, 8.119], [2.339, 1.369, 10.799], [3.066, 2.214, 5.977], [2.724, 5.268, 10.316], [0.346, 6.641, 5.819], [5.0, 5.011, 22.225], [8.532, 4.962, 22.255], [10.241, 1.169, 22.674], [3.266, 1.434, 24.845], [3.282, 9.148, 22.49], [8.516, 10.525, 24.366], [5.024, 10.263, 22.223], [6.765, 8.12, 26.379], [10.268, 2.394, 21.061], [1.575, 6.324, 20.678], [5.059, 8.821, 20.703], [6.747, 2.416, 21.088], [10.266, 6.681, 24.856], [3.262, 5.307, 26.33], [8.519, 4.016, 25.952], [6.769, 6.42, 22.659], [5.017, 9.268, 25.95], [5.001, 1.137, 20.738], [1.517, 7.797, 24.564], [5.014, 2.552, 24.559], [5.016, 7.799, 24.561], [3.264, 10.557, 26.313], [8.57, 6.262, 20.69], [8.491, 10.233, 22.219], [3.275, 1.173, 22.683], [8.52, 3.531, 20.81], [5.045, 3.312, 16.65], [10.068, 7.396, 18.889], [10.264, 8.119, 26.379], [3.266, 6.68, 24.856], [7.125, 6.613, 18.684], [1.518, 5.004, 22.231], [10.252, 9.16, 22.497], [6.755, 1.154, 22.696], [6.765, 6.684, 24.853], [3.262, 2.398, 21.029], [10.27, 2.867, 26.372], [4.809, 8.057, 16.438], [8.516, 9.271, 25.951], [4.986, 6.333, 20.675], [8.521, 5.276, 24.373], [1.52, 2.551, 24.554], [1.511, 10.523, 24.366], [10.291, 6.419, 22.675], [6.768, 10.563, 26.322], [7.627, 6.23, 12.506], [5.021, 10.524, 24.367], [10.271, 5.309, 26.33], [1.518, 10.266, 22.231], [3.266, 2.864, 26.379], [6.733, 3.891, 22.515], [1.472, 3.601, 20.652], [5.011, 5.273, 24.373], [5.015, 4.016, 25.954], [8.445, 1.062, 20.704], [6.766, 5.31, 26.324], [3.275, 7.709, 21.068], [6.755, 7.665, 21.064], [10.294, 7.701, 21.074], [3.274, 6.426, 22.683], [8.514, 7.8, 24.562], [10.268, 1.432, 24.846], [6.766, 2.87, 26.375], [1.516, 9.267, 25.95], [6.766, 1.434, 24.847], [3.268, 8.117, 26.382], [10.265, 10.561, 26.321], [8.517, 2.551, 24.559], [6.757, 9.118, 22.505], [3.261, 3.879, 22.438], [1.519, 4.016, 25.952], [1.516, 5.272, 24.371], [9.536, 9.976, 14.426], [10.298, 3.876, 22.507], [3.43, 7.427, 17.232], [-0.369, 4.947, 15.3], [10.649, 9.034, 15.293], [7.757, 10.308, 13.231], [6.881, 3.099, 14.972], [1.512, 8.82, 20.745], [6.641, 6.92, 13.882], [8.404, 1.915, 17.988], [1.537, 1.128, 20.756], [7.972, 10.832, 17.516], [3.945, 0.752, 16.78], [3.627, 2.415, 17.045], [2.326, 2.939, 16.07], [6.485, 5.723, 15.048], [10.157, 9.076, 16.889], [2.029, 7.732, 16.298], [7.026, 2.582, 18.808], [7.387, 8.306, 14.509], [3.226, 2.707, 18.709], [8.924, 6.408, 16.658], [3.54, 5.733, 17.487], [9.159, 4.225, 13.485], [5.036, 3.627, 20.647], [5.997, 10.132, 16.228], [1.483, 4.89, 18.884], [9.95, 1.999, 18.746], [8.489, 8.764, 20.721], [5.127, 7.385, 13.32], [4.612, 0.61, 10.027], [9.448, 4.7, 18.58], [5.442, 4.894, 18.807], [8.824, 6.283, 18.376], [3.275, 8.127, 18.775], [6.02, 1.071, 14.281]]}, "run_times": ["melt and quench of 2 cells with the learned potential PET-MAD, 64 runs (180 atoms): 3,535 to 6,091 s each on 4 vCPUs (AMD EPYC).", "r²SCAN relaxation, 128 runs (180 atoms): 208 to 1,401 s each on 16 vCPUs (AMD EPYC, Intel Xeon).", "HSE06 single point (180 atoms): 2,008 s on 16 vCPUs (AMD EPYC)."]}